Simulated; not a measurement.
{"formula": "TlHgBr2F", "space_group": "P2_1/m", "property": "Bader charges", "method": {"name": "r²SCAN+rVV10, with Bader's analysis of the density", "program": "our DFT code", "known_error": "In our tests on over 100 crystals, our DFT code's and VASP's mean charges of an element differed by 0.01 e in the median, and by about 0.3 e at most, in perchlorates, where our DFT code's match a calculation with all the electrons."}, "notes": ["A Bader charge is not an oxidation state: in a salt it's usually smaller, and in an alloy it also counts how the atoms share the space.", "Our own script averages the atoms' charges, and gives any maximum of the density on a bond between two like atoms of a non-metal or metalloid to those atoms.", "The values leave out spin–orbit coupling.", "The remaining notes are on the crystal's structure and ground state.", "Without spin–orbit coupling, the gap in r²SCAN+rVV10 of a halide of Tl or Pb is typically about 10% too narrow."], "structure": {"cell": {"a": 8, "b": 4.125, "c": 8.9, "beta": 106.77}, "sites": [["Tl", "2e", 0.2309, 0.25, 0.1005], ["Hg", "2e", 0.8412, 0.25, 0.3131], ["Br", "2e", 0.3934, 0.25, 0.7821], ["Br", "2e", 0.8781, 0.25, 0.6237], ["F", "2e", 0.8971, 0.25, 0.0748]], "relaxed_in": "r²SCAN+rVV10", "starting_structure": "a calculated one from the Alexandria database"}, "values": {"mean_charges_e": {"Tl": 0.8, "Hg": 0.86, "Br": -0.45, "F": -0.76}, "mean_basin_volumes_Å3": {"Tl": 29.5, "Hg": 20.8, "Br": 34.7, "F": 14.3}}, "ground_state": {"method": "r²SCAN+rVV10", "program": "our DFT code", "energy_above_hull_meV_per_atom": 7, "magnetic_order": "none"}, "notes_on_the_results": {"notes": ["The basins leave out 5% of the cell, where the density is under 0.001 electrons per bohr³."]}, "run_times": {"this_property": ["Our DFT code, r²SCAN+rVV10 single point with Bader charges (10 atoms, 144 k-points): 15 s on 16 vCPUs (Intel Xeon)."]}}